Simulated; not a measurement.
{"formula": "V4CoIr5", "space_group": "P4/mmm", "property": "magnetic ground state among collinear orders", "method": {"name": "r²SCAN", "program": "dft", "known_error": "On metals of V to Ni other than oxides and halides in our tests, it told rightly whether a magnet has a net moment or is an antiferromagnet in 82 of 96, made strong magnets' net moments 14% too large on average, and gave moments to 13 of 22 that have no magnetic order. Its competing phases and elements may have used any of our builds. Put on one zero, their energies agreed within 0.13 meV per atom in nine of ten, but about one magnetic run in fifty ended in another state."}, "notes": ["The moments are spins alone, and a site's is that within a sphere whose radius is about 0.4 of its atom's shortest bond.", "A label such as V1 counts that element's sites, in the structure's order.", "The values with spin–orbit coupling rest on a further run, with no atom moved and the spins started along c. All the others leave it out.", "Moments that are too large can reverse the polarisation's sign, as they do in iron.", "r²SCAN puts the magnetic metals Cr, Fe and Co too low in energy beside many of their compounds, so one that has been made can seem unstable, most of all where that element is among its competing phases.", "In our tests r²SCAN made most magnetic metals' net moments too large, a few by over half. A weak moment can be several times too large, and even a large one may not be real."], "caution": "Some of these results are doubtful; see the notes after them.", "structure": {"cell": {"a": 2.733, "c": 18.065}, "sites": [["V", "2g", 0, 0, 0.1972], ["V", "2g", 0, 0, 0.3993], ["Co", "1a", 0, 0, 0], ["Ir", "1d", 0.5, 0.5, 0.5], ["Ir", "2h", 0.5, 0.5, 0.0982], ["Ir", "2h", 0.5, 0.5, 0.2987]], "relaxed_in": "r²SCAN", "starting_structure": "a calculated one from the Alexandria database"}, "values": {"magnetic_order": "ferromagnetic", "kind_of_order_is_decided_in_this_method": false, "net_moment_μB_per_formula_unit": 2.6, "magnetisation_T": 0.22, "site_moments_μB": {"V1": -0.1, "V2": 0.04, "Co": 2.2, "Ir2": 0.31}, "spin_polarisation_at_fermi_level_percent": -1, "with_spin_orbit": {"sizes_of_spin_moments_μB": {"V": 0.12, "Co": 2.16, "Ir": {"from": 0.01, "to": 0.27}}, "net_spin_moment_μB_per_formula_unit": 2.46}, "without_it_on_the_same_k_points": {"sizes_of_spin_moments_μB": {"V": 0.15, "Co": 2.18, "Ir": {"from": 0.01, "to": 0.29}}, "net_spin_moment_μB_per_formula_unit": 2.46}, "list_of_orders": [{"order": "parallel spins", "energy_meV_per_magnetic_atom": 0}, {"order": "spins opposed in none of the Co–Co pairs at 2.73 Å and all at 18.06 Å", "energy_meV_per_magnetic_atom": 5.1}, {"order": "spins opposed in 1/4 of the Co–Co pairs at 2.73 Å and all at 18.06 Å", "energy_meV_per_magnetic_atom": 24}, {"order": "spins opposed in 1/4 of the Co–Co pairs at 2.73 Å and none at 18.06 Å", "energy_meV_per_magnetic_atom": 29}, {"order": "spins opposed in all of the Co–Co pairs at 2.73 Å and all at 18.06 Å", "energy_meV_per_magnetic_atom": 50}]}, "ground_state": {"method": "r²SCAN", "program": "dft", "energy_above_hull_meV_per_atom": 99}, "notes_on_the_results": {"notes": ["By their coarse meshes of k-points, the list's energies can be several meV off.", "The polarisation is averaged over about 0.1 eV, and is negative since it favours the minority spin.", "The magnetic order is undecided, since the lowest states are too close to rank with confidence. One of them has opposed spins and no net moment, and the values are for another.", "This is the lowest state found from ten collinear starts. The list's distances and energies, per Co, are from rougher runs with fewer k-points, on the structure relaxed from parallel spins. With the full k-points, and relaxed only where that promised a gain, the best other state lies 1.2 meV per Co higher. The list leaves out further states, from +48 up."]}}